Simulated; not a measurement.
{"formula": "SrLaAgTeSe2", "space_group": "Cmcm", "property": "dielectric response", "method": {"name": "r²SCAN perturbation theory for the field, and r²SCAN+rVV10 finite displacements for the vibrations, at 0 K", "program": "dft", "known_error": "In our tests against measurements, in r²SCAN, electronic permittivities over 5, in transition metals' compounds, were typically 16% too high (12 crystals), and static ones under 20 in those compounds were 13% off (10, mostly measured at room temperature)."}, "notes": ["The indices and the reflectance, at normal incidence, hold well below the gap and above the vibrations, and the polarisability is by Clausius and Mossotti's relation. A single permittivity is a mean over directions, and the single index and the reflectance follow from the mean electronic permittivity. The principal indices are listed lowest first, and the birefringence is their spread.", "Tensors have x along a and y in the plane of a and b, and a Born tensor is that of the atom at its site's listed position, with a row for each direction of the field.", "The listed frequencies are harmonic, at Γ and transverse, with each degenerate set given once. Stability away from Γ wasn't calculated.", "The values leave out spin–orbit coupling.", "The remaining notes are on the crystal's structure and ground state.", "r²SCAN+rVV10 puts Cu's and Ag's filled d levels too high, so such a compound's gap is typically 0.6 to 1.1 eV too narrow, and can close.", "With spin–orbit coupling a gap in r²SCAN+rVV10 is usually too narrow, so it needn't be nearer the real one than the gap without."], "values": {"static_permittivity": 14.4, "electronic_permittivity": 6.5, "ionic_permittivity": 7.86, "refractive_index": 2.55, "principal_refractive_indices": [2.443, 2.587, 2.614], "birefringence": 0.172, "reflectance_below_the_gap": 0.191, "electronic_polarisability_Å3_per_formula_unit": 27.7, "static_permittivity_tensor": [[15.1, 0, 0], [0, 11.5, 0], [0, 0, 16.5]], "electronic_permittivity_tensor": [[6.84, 0, 0], [0, 5.97, 0], [0, 0, 6.69]], "born_charges_e": [{"site": "Ag", "mean": 0.52, "tensor": [[0.51, 0, 0], [0, 0.6, 0], [0, 0, 0.45]]}, {"site": "Sr", "mean": 2.8, "tensor": [[2.84, 0, 0], [0, 3.34, 0], [0, 0, 2.21]]}, {"site": "La", "mean": 3.76, "tensor": [[4.48, 0, 0], [0, 2.32, 0], [0, -0.36, 4.48]]}, {"site": "Te", "mean": -2.24, "tensor": [[-1.97, 0, 0], [0, -2.04, 0], [0, 0, -2.72]]}, {"site": "Se", "mean": -2.42, "tensor": [[-2.93, 0, 0], [0, -2.11, 0.36], [0, 0.54, -2.21]]}], "infrared_active_frequencies_cm-1": [30, 59, 67, 76, 93, 98, 111, 113, 120, 127, 131, 136, 137, 164, 169, 174], "permittivity_that_each_adds": [0.58, 0.01, 0.05, 0.11, 0.0, 0.89, 1.0, 0.0, 1.32, 2.6, 0.16, 0.41, 0.47, 0.0, 0.18, 0.08], "other_optical_frequencies_cm-1": [43, 50, 52, 52, 79, 86, 103, 103, 117, 120, 126, 131, 135, 146, 151, 163, 163], "highest_polar_longitudinal_frequency_cm-1": 192}, "structure": {"cell": {"a": 4.311, "b": 14.296, "c": 11.625}, "sites": [["Ag", "4c", 0, 0.4795, 0.25], ["Sr", "4c", 0, 0.7777, 0.25], ["La", "4a", 0, 0, 0], ["Te", "4c", 0, 0.1026, 0.25], ["Se", "8f", 0, 0.3639, 0.0729]], "relaxed_in": "r²SCAN+rVV10", "starting_structure": "a calculated one from the Open Quantum Materials Database"}, "ground_state": {"method": "r²SCAN+rVV10", "program": "dft", "energy_above_hull_meV_per_atom": 76, "magnetic_order": "none"}, "notes_on_the_results": {"notes": ["Of the 7.86 that the ions add to the mean permittivity, 2.60 comes from the vibration at 127 cm⁻¹ (kinetic energy 53% Se, 30% La and 17% Sr), 1.32 from that at 120 cm⁻¹ (61% La and 33% Te) and 1.00 from that at 111 cm⁻¹ (66% Sr and 24% Se). The lowest vibration that adds 0.1 or more is at 30 cm⁻¹ (36% La, 27% Sr, 21% Se and 16% Te), and adds 0.58. The polar vibrations' mean frequency, weighted by what each adds and taken over inverse squares, is 82 cm⁻¹.", "The lowest optical vibration's kinetic energy is 36% La, 27% Sr, 21% Se and 16% Te, and the highest one's 48% Se and 45% La.", "The structure's symmetry forbids piezoelectricity."]}, "run_times": {"this_property": ["r²SCAN+rVV10 finite-difference Γ-point phonons with their ground state (12 atoms, 81 k-points): 3.4 min on 16 vCPUs (Intel Xeon).", "r²SCAN DFPT permittivity and Born charges with their ground state (12 atoms, 81 k-points, further k-points of its own for the field's response): 59 s on 16 vCPUs (Intel Xeon).", "Together these used 71 vCPU-minutes."]}}